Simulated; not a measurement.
{"formula": "C10H8Br2CdN2", "space_group": "Pban", "property": "refractive index and optical absorption", "method": {"name": "r²SCAN+rVV10 by independent particles, moved to HSE06's gap, without excitons, local fields, phonons or spin–orbit coupling", "program": "dft", "known_error": "In our tests on 54 crystals with direct gaps over 1.2 eV, it missed the refractive index measured below the gap by 3% on average, while Abbe numbers were about a quarter too high, and absorption near the edge was often only half the measured."}, "notes": ["Local fields would lower the index and the absorption most for light polarised perpendicular to its layers. In our tests on four layered semiconductors, that index less the one within the layers was 0.2 to 0.6 too high, so a large birefringence may be half the real one, and a small one many times too small or of the wrong sign.", "The onsets share the error of HSE06's gap. In our tests on 150 semiconductors to which it gave 1 to 4 eV, HSE06 missed the measured gap by 0.3 eV on average, and was up to about 1 eV too narrow in ionic ones.", "Coordinates of k are in the reciprocal axes of the conventional cell.", "The remaining notes are on the crystal's structure and ground state.", "The gap in r²SCAN+rVV10 is typically 20 to 30% too narrow, by our tests."], "structure": {"origin_choice": 2, "cell": {"a": 11.761, "b": 12.486, "c": 3.859}, "sites": [["N", "4g", 0.0502, 0.25, 0], ["H", "8m", 0.0421, 0.0906, 0.1342], ["H", "8m", 0.1682, 0.5829, 0.1413], ["Cd", "2a", 0.25, 0.25, 0], ["C", "4g", 0.6874, 0.25, 0], ["C", "8m", 0.0083, 0.6608, 0.0724], ["C", "8m", 0.1258, 0.6571, 0.0747], ["Br", "4j", 0.25, 0.09, 0.5]], "relaxed_in": "r²SCAN+rVV10", "starting_structure": "a measured one from the Crystallography Open Database"}, "values": {"refractive_index_at_long_wavelengths": 1.85, "electronic_permittivity": 3.41, "refractive_index_at_589_nm": 1.9, "refractive_index_at_589_nm_by_polarisation": {"along a": 2.04, "along b": 1.96, "along c": 1.68}, "birefringence_at_long_wavelengths": 0.304, "birefringence_at_589_nm": 0.354, "abbe_number": 21, "onset_of_direct_absorption_at_1_per_μm_eV": 3.77, "onset_above_band_gap_eV": 0.44, "onset_of_direct_absorption_at_10_per_μm_eV": 4.81, "direct_absorption_at_589_nm_per_μm": 0, "efficiency_of_an_ideal_solar_cell_0.5_μm_thick_by_direct_absorption_percent": 0.3}, "ground_state": {"method": "r²SCAN+rVV10", "program": "dft", "energy_above_hull_meV_per_atom": 190, "magnetic_order": "none"}, "notes_on_the_results": {"notes": ["Every transition is moved up by 0.81 eV, which makes the least direct gap 3.74 eV, as in HSE06. The band gap in HSE06 is 3.33 eV, and without phonons nothing is absorbed between the two.", "The transition across r²SCAN+rVV10's least direct gap, at a point near k = (0.17, 0, 0.5), is forbidden or nearly so: its Kane energy 2|p|²/m is under 0.01 eV. The first transition at that point whose mean Kane energy is 1 eV or more lies 1.21 eV higher.", "Some polarisation reaches 1 per μm at 3.75 eV, and at 4.01 eV all of them do, a spread of 0.26 eV. By axis, it is first reached at 4.01 eV along a, 3.75 eV along b and 3.96 eV along c.", "Up to 11 eV, the mean ε₂, smoothed by 0.1 eV, has peaks of 7.4 at 5.0 eV, 5.2 at 6.7 eV and 4.2 at 8.0 eV."]}, "run_times": {"this_property": ["HSE06 single point with band energies (46 atoms, 24 k-points, bands at 6 k-points): 30 s on 32 vCPUs (AMD EPYC).", "r²SCAN+rVV10 single point with independent-particle optics (46 atoms, 32 k-points, 219 bands, k·p interpolation between the k-points): 44 s on 16 vCPUs (AMD EPYC).", "r²SCAN+rVV10 single point with independent-particle optics (46 atoms, 32 k-points, 1 k-point for the optics, 69 empty bands): 27 s on 16 vCPUs (AMD EPYC).", "Together these used 35 vCPU-minutes."]}}